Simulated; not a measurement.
{"material": "Tl(0001) on TaN-ended TaN(0001) (ε-TaN structure)", "family": "metal films on conducting carbides and nitrides", "design": {"metal": "Tl(0001)", "substrate": "epsilon-TaN(0001):TaN"}, "interface": "Tl(0001) on TaN-ended TaN(0001) (ε-TaN structure)", "metal_structure": "hcp", "model": "A clean film on a clean face, at 0 K. It is strained to a common cell with at least six of its atoms to a layer, and never to a smaller one or a multiple of that, even where the two lattices match, so it usually meets the face at many different sites. The work of adhesion is the work to part them, or twice the metal's surface energy if that is less. The contact angle follows from it by the Young–Dupré equation.", "method": "r²SCAN+rVV10 with PAW at 450 eV, in the DFT code. The learned potential PET-MAD searched for the face's reconstruction and the film's placing, and DFT relaxed the lowest that it found, with the ceramic's lower half held and the film's outer layers rigid. There is no dipole correction. Each material's crystal and surface energy, and an insulator's band edges, were calculated once beforehand, and aren't among this design's timed runs.", "check_against_measurements": {"summary": "The work of adhesion was compared with published wetting, mostly read at second hand (Samsonov 1980, Xiao 1996, Nicholas 1998, Frage 2002, and others). Nearly all is of liquid drops, whose works were divided by 0.78, the median ratio of the liquids' measured tensions to the calculated surface energies. Only six pairs on these crystals were scored, too few for a verdict. Changes between Ag, Cu, Co and Ni on TiN were 0.89 J/m² off, against 1.68 for predicting none. The one change of substrate was 2.7 J/m² off, against a single doubtful angle for Co on ZrN, so the least change is supported only for a change of metal. On TiN and TiC, Ag, Cu, Co and Sn came out 0.5 to 1.2 J/m² too high. Pairs that reacted in the laboratory or were disputed were left out, though some are allowed here, such as Co on TiC. The angle was not scored, and the height is unchecked. Those six are all on the rock salt structure. Two that were found later, Cu on Mo₂C and Ag on Ti₂SnC, were missed by 0.1 and 0.2 J/m². The second was calculated to wet fully, so its value is just twice silver's surface energy. The other structures are unchecked, as are films of Sb, Bi and compounds.", "properties": {"work of adhesion": {"bar": "missed, with an error in a change of 1.30 J/m² where at most 0.45 was allowed, on 4 independent changes where 8 were needed", "least_change_taken_as_resolved": "1.5 J/m²"}}}, "warnings": ["This face's ending names its highest atoms, or an ionic crystal's highest cation, which needn't make up its whole outer plane."], "work_of_adhesion_J_per_m2": 0.94, "work_to_part_J_per_m2": 1.17, "work_to_part_before_sides_relax_J_per_m2": 1.35, "work_to_part_by_PET_MAD_J_per_m2": 0.8, "given_back_as_sides_relax_J_per_m2": {"film": 0.09, "ceramic": 0.09}, "contact_angle_degrees": 0, "metal_surface_energy_J_per_m2": 0.47, "ceramic_surface_energy_mean_of_both_faces_J_per_m2": 3.96, "first_layer_above_highest_ceramic_atom_angstrom": 2.52, "first_layer_to_nearest_ceramic_atom": {"Tl–Ta": {"least_angstrom": 3.08, "mean_angstrom": 3.27, "film_atoms": 9, "film_atoms_near_the_least": 7, "near_means_within_angstrom": 0.35}, "Tl–N": {"least_angstrom": 2.55, "mean_angstrom": 2.77, "film_atoms": 9, "film_atoms_near_the_least": 7, "near_means_within_angstrom": 0.35}}, "in_the_top_angstrom_of_a_cell_of_the_bare_face": "1 Ta and 3 N", "area_angstrom2": 93.3, "film_principal_strains": [-0.0085, -0.0085], "angle_as_laid_between_film_shortest_in_plane_bond_and_face_shortest_repeat_degrees": 0.0, "k_mesh": [3, 3, 1], "crystals": ["TaN is indexed in P-62m, with a = 5.189 Å, c = 2.904 Å, as DFT relaxed it. It started from the Crystallography Open Database's entry 2106407, which PET-MAD relaxed first."], "structure_relaxed_by_PET_MAD": {"cell_angstrom": [[10.378, 0.0, 0.0], [5.189, 8.988, 0.0], [0.0, 0.0, 29.449]], "elements": ["Ta", "Ta", "Ta", "Ta", "N", "N", "N", "N", "N", "N", "N", "N", "N", "N", "N", "N", "Ta", "Ta", "Ta", "Ta", "Ta", "Ta", "Ta", "Ta", "Ta", "Ta", "Ta", "Ta", "N", "N", "N", "N", "N", "N", "N", "N", "N", "N", "N", "N", "Ta", "Ta", "Ta", "Ta", "Ta", "Ta", "Ta", "Ta", "Ta", "Ta", "Ta", "Ta", "N", "N", "N", "N", "N", "N", "N", "N", "N", "N", "N", "N", "Ta", "Ta", "Ta", "Ta", "Ta", "Ta", "Ta", "Ta", "Tl", "Tl", "Tl", "Tl", "Tl", "Tl", "Tl", "Tl", "Tl", "Tl", "Tl", "Tl", "Tl", "Tl", "Tl", "Tl", "Tl", "Tl", "Tl", "Tl", "Tl", "Tl", "Tl", "Tl", "Tl", "Tl", "Tl", "Tl", "Tl", "Tl", "Tl", "Tl", "Tl", "Tl", "Tl", "Tl"], "positions_angstrom": [[10.39, -0.014, 12.758], [12.98, 4.504, 12.709], [5.167, -0.012, 12.738], [7.781, 4.499, 12.801], [1.93, 0.009, 12.597], [4.526, 4.491, 12.597], [7.093, -0.007, 12.601], [9.701, 4.488, 12.611], [6.824, 6.146, 12.583], [4.223, 1.662, 12.602], [12.008, 6.165, 12.605], [9.423, 1.646, 12.602], [14.591, 7.329, 12.596], [12.018, 2.833, 12.599], [9.407, 7.307, 12.595], [6.824, 2.833, 12.614], [5.187, 5.99, 11.35], [2.594, 1.498, 11.327], [10.378, 5.99, 11.347], [7.783, 1.494, 11.35], [7.782, 7.49, 11.355], [5.186, 2.995, 11.346], [12.967, 7.491, 11.328], [10.378, 2.992, 11.349], [0.001, -0.001, 9.761], [2.595, 4.495, 9.76], [5.187, -0.001, 9.761], [7.784, 4.495, 9.765], [2.021, 0.001, 9.816], [4.618, 4.495, 9.816], [7.206, 0.004, 9.817], [9.801, 4.494, 9.824], [6.774, 6.242, 9.818], [4.182, 1.749, 9.815], [11.96, 6.242, 9.814], [9.369, 1.746, 9.82], [4.178, 7.24, 9.816], [1.582, 2.747, 9.814], [9.365, 7.236, 9.816], [6.775, 2.748, 9.824], [5.189, 5.992, 8.369], [2.594, 1.498, 8.369], [10.378, 5.992, 8.369], [7.784, 1.498, 8.369], [7.784, 7.49, 8.369], [5.189, 2.996, 8.369], [12.972, 7.49, 8.369], [10.378, 2.996, 8.369], [10.378, 0.001, 6.877], [12.972, 4.494, 6.877], [5.189, 0.001, 6.877], [7.783, 4.494, 6.877], [2.028, 0.001, 6.921], [4.623, 4.495, 6.921], [7.217, 0.001, 6.921], [9.812, 4.495, 6.921], [6.769, 6.251, 6.923], [4.174, 1.757, 6.923], [11.958, 6.251, 6.923], [9.364, 1.757, 6.923], [14.552, 7.231, 6.92], [11.958, 2.737, 6.92], [9.363, 7.231, 6.92], [6.768, 2.737, 6.92], [5.19, 5.993, 5.5], [2.595, 1.499, 5.5], [10.378, 5.993, 5.5], [7.784, 1.499, 5.5], [7.781, 7.49, 5.5], [5.187, 2.997, 5.5], [12.97, 7.49, 5.5], [10.376, 2.997, 5.5], [7.594, 5.073, 15.793], [6.131, 2.079, 15.145], [9.478, 7.932, 15.611], [4.282, 4.86, 15.437], [2.565, 1.814, 14.925], [6.018, 7.942, 15.674], [10.858, 4.916, 15.146], [9.398, 1.936, 15.313], [12.94, 7.768, 14.926], [9.574, 5.901, 18.422], [7.829, 2.929, 18.391], [11.336, 8.934, 18.327], [6.028, 5.928, 18.495], [4.384, 2.871, 18.307], [7.828, 8.922, 18.428], [12.981, 5.929, 18.316], [11.328, 2.902, 18.247], [14.703, 8.941, 18.39], [7.854, 4.936, 21.19], [6.124, 1.941, 21.19], [9.584, 7.932, 21.19], [4.395, 4.936, 21.19], [2.665, 1.941, 21.19], [6.124, 7.932, 21.19], [11.314, 4.936, 21.19], [9.584, 1.941, 21.19], [13.043, 7.932, 21.19], [9.584, 5.935, 23.949], [7.854, 2.939, 23.949], [11.314, 8.931, 23.949], [6.124, 5.935, 23.949], [4.395, 2.939, 23.949], [7.854, 8.931, 23.949], [13.043, 5.935, 23.949], [11.314, 2.939, 23.949], [14.773, 8.931, 23.949]]}, "structure_relaxed_by_DFT": {"cell_angstrom": [[10.378, 0.0, 0.0], [5.189, 8.988, 0.0], [0.0, 0.0, 29.449]], "elements": ["Ta", "Ta", "Ta", "Ta", "N", "N", "N", "N", "N", "N", "N", "N", "N", "N", "N", "N", "Ta", "Ta", "Ta", "Ta", "Ta", "Ta", "Ta", "Ta", "Ta", "Ta", "Ta", "Ta", "N", "N", "N", "N", "N", "N", "N", "N", "N", "N", "N", "N", "Ta", "Ta", "Ta", "Ta", "Ta", "Ta", "Ta", "Ta", "Ta", "Ta", "Ta", "Ta", "N", "N", "N", "N", "N", "N", "N", "N", "N", "N", "N", "N", "Ta", "Ta", "Ta", "Ta", "Ta", "Ta", "Ta", "Ta", "Tl", "Tl", "Tl", "Tl", "Tl", "Tl", "Tl", "Tl", "Tl", "Tl", "Tl", "Tl", "Tl", "Tl", "Tl", "Tl", "Tl", "Tl", "Tl", "Tl", "Tl", "Tl", "Tl", "Tl", "Tl", "Tl", "Tl", "Tl", "Tl", "Tl", "Tl", "Tl", "Tl", "Tl", "Tl", "Tl"], "positions_angstrom": [[10.385, -0.002, 12.546], [12.984, 4.503, 12.539], [5.179, -0.007, 12.548], [7.784, 4.506, 12.579], [1.954, 0.01, 12.589], [4.55, 4.495, 12.593], [7.131, -0.001, 12.595], [9.742, 4.501, 12.61], [6.809, 6.184, 12.59], [4.21, 1.688, 12.596], [12.004, 6.188, 12.592], [9.406, 1.686, 12.605], [14.584, 7.306, 12.592], [12.006, 2.815, 12.588], [9.403, 7.296, 12.591], [6.808, 2.807, 12.608], [5.193, 5.997, 11.36], [2.593, 1.5, 11.329], [10.382, 5.995, 11.35], [7.786, 1.499, 11.354], [7.782, 7.491, 11.362], [5.19, 2.994, 11.352], [12.973, 7.495, 11.327], [10.377, 2.997, 11.355], [0.001, 0.001, 9.753], [2.597, 4.494, 9.751], [5.188, 0.0, 9.754], [7.784, 4.494, 9.76], [2.03, -0.0, 9.806], [4.628, 4.495, 9.809], [7.218, 0.002, 9.806], [9.813, 4.494, 9.815], [6.77, 6.251, 9.811], [4.174, 1.759, 9.807], [11.958, 6.252, 9.805], [9.363, 1.759, 9.811], [4.176, 7.231, 9.806], [1.579, 2.738, 9.805], [9.362, 7.229, 9.809], [6.769, 2.737, 9.815], [5.189, 5.992, 8.369], [2.594, 1.498, 8.369], [10.378, 5.992, 8.369], [7.784, 1.498, 8.369], [7.784, 7.49, 8.369], [5.189, 2.996, 8.369], [12.972, 7.49, 8.369], [10.378, 2.996, 8.369], [10.378, 0.001, 6.877], [12.972, 4.494, 6.877], [5.189, 0.001, 6.877], [7.783, 4.494, 6.877], [2.028, 0.001, 6.921], [4.623, 4.495, 6.921], [7.217, 0.001, 6.921], [9.812, 4.495, 6.921], [6.769, 6.251, 6.923], [4.174, 1.757, 6.923], [11.958, 6.251, 6.923], [9.364, 1.757, 6.923], [14.552, 7.231, 6.92], [11.958, 2.737, 6.92], [9.363, 7.231, 6.92], [6.768, 2.737, 6.92], [5.19, 5.993, 5.5], [2.595, 1.499, 5.5], [10.378, 5.993, 5.5], [7.784, 1.499, 5.5], [7.781, 7.49, 5.5], [5.187, 2.997, 5.5], [12.97, 7.49, 5.5], [10.376, 2.997, 5.5], [7.615, 4.978, 15.62], [6.194, 2.017, 14.957], [9.43, 7.766, 15.314], [4.365, 4.818, 15.224], [2.635, 1.8, 14.812], [6.107, 7.812, 15.311], [10.856, 4.823, 14.926], [9.465, 1.841, 15.2], [12.942, 7.698, 14.792], [9.573, 5.902, 18.15], [7.82, 2.892, 18.136], [11.292, 8.917, 18.001], [5.999, 5.947, 18.214], [4.37, 2.863, 18.015], [7.802, 8.943, 18.101], [12.97, 5.913, 18.001], [11.301, 2.923, 17.994], [14.685, 8.895, 18.055], [7.811, 4.919, 20.8], [6.082, 1.924, 20.8], [9.541, 7.915, 20.8], [4.352, 4.919, 20.8], [2.622, 1.924, 20.8], [6.082, 7.915, 20.8], [11.271, 4.919, 20.8], [9.541, 1.924, 20.8], [13.0, 7.915, 20.8], [9.541, 5.918, 23.558], [7.811, 2.922, 23.558], [11.271, 8.914, 23.558], [6.082, 5.918, 23.558], [4.352, 2.922, 23.558], [7.811, 8.914, 23.558], [13.0, 5.918, 23.558], [11.271, 2.922, 23.558], [14.73, 8.914, 23.558]]}, "work_of_adhesion_is_capped": "The calculated work to part is larger than the metal's own work of cohesion, so the work of adhesion is the latter. The work to part is the interface's, and a margin of under about 0.1 J/m² doesn't settle which would break first.", "run_times": ["search of a film's placings with PET-MAD (108 atoms): 60 s on 16 vCPUs (Intel Xeon).", "r²SCAN+rVV10 relaxation of a slab, 5 runs (36 to 108 atoms): 33 to 715 s each on 16 vCPUs (AMD EPYC, Intel Xeon)."]}